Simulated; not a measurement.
{"formula": "TiTa2W8", "space_group": "C2/m", "property": "plasma frequency and Fermi velocity", "method": {"name": "r²SCAN", "program": "The DFT code and BoltzTraP2 26.3.1", "known_error": "In our tests on 28 metals, its plasma frequencies missed the measured ones by 13% in the median and were mostly too high, most of all in the magnets Fe and FeSn, at 1.7 and 2.6 times the measured."}, "notes": ["BoltzTraP2 interpolated the bands from 7352 irreducible k-points. The sums over the Fermi surface are at 300 K, without spin–orbit coupling. The plasma frequency is Drude's, unscreened. All electrons are taken to have one mean free path λ, which isn't calculated. Correlations that make electrons heavier are left out."], "values": {"plasma_frequency_eV": 5.86, "rms_fermi_velocity_1e5_m_per_s": 6.67, "resistivity_times_mean_free_path_1e-16_ohm_m2": 10.2, "lowest_plasma_frequency_eV": 5.29, "highest_plasma_frequency_eV": 6.41, "resistivity_times_mean_free_path_along_best_axis_1e-16_ohm_m2": 8.55, "resistivity_times_mean_free_path_along_worst_axis_1e-16_ohm_m2": 12.4}, "structure": {"cell": {"a": 16.256, "b": 3.178, "c": 7.155, "beta": 105.61}, "sites": [["Ti", "2a", 0, 0, 0], ["Ta", "4i", 0.2728, 0, 0.3587], ["W", "4i", 0.0889, 0, 0.4503], ["W", "4i", 0.1796, 0, 0.9126], ["W", "4i", 0.3645, 0, 0.8195], ["W", "4i", 0.4541, 0, 0.2759]], "relaxed_in": "r²SCAN", "starting_structure": "a calculated one from the Alexandria database"}, "ground_state": {"method": "r²SCAN", "program": "dft", "energy_above_hull_meV_per_atom": 32, "magnetic_order": "none"}, "notes_on_the_results": {"notes": ["The plasma frequency is 6.41 eV along b, 5.82 at 17° from c and 5.29 at 17° from the normal to the bc plane, with a root mean square of 5.86. On their own k-mesh, these sums have 0.48 states per eV and atom at the Fermi level.", "The resistivity times λ is 8.55 × 10⁻¹⁶ Ω m² along b, 10.4 at 12° from c and 12.4 at 12° from the normal to the bc plane, with a harmonic mean of 10.2."]}, "run_times": {"this_property": ["r²SCAN single point with band energies, 16 runs (11 atoms, 288 k-points): from 14 s (bands at 352 k-points) to 38 s (bands at 1,226 k-points) on 16 vCPUs (AMD EPYC), summing to 7.4 min.", "BoltzTraP2, band interpolation and Boltzmann transport, 4 runs (11 atoms): from 9 s (11 bands, 128 irreducible k-points) to 39 s (12 bands, 2,732 irreducible k-points) on 4 vCPUs (AMD EPYC), summing to 76 s.", "BoltzTraP2, band interpolation and Boltzmann transport (11 atoms, 12 bands, 7,352 irreducible k-points): 2.6 min on 32 vCPUs (AMD EPYC).", "Together these used 3.4 vCPU-hours."]}}